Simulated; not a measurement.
{"formula": "Cs3KRu2O8", "space_group": "P-3m1", "property": "orbital make-up of the electronic states", "method": {"name": "r²SCAN, with Löwdin's projections of the states", "program": "our DFT code", "known_error": "In our tests on 61 crystals, our DFT code and VASP agreed within 0.05 eV on a centre and 1 point on a share nine times in ten, but another choice of orbitals often changes a share by 10 to 60% of itself, and typically moves a centre by 0.1 eV, or by 0.3 for an early metal's d and 0.7 for a metal's p."}, "notes": ["Our DFT code projects the states on free atoms' orbitals, made orthogonal by Löwdin's method, and our own script averages over energy, so counts and shares are approximate.", "A shell's centre is the mean energy of the middle 80% of its filled states, over all its element's atoms, and its marks are the means around their 10% and 90% points. Its count includes its share of the bonds, so a formally empty shell has one too.", "What a shell has below the lowest energy that is counted, as in the 2s bands of N, O and F, is left out, so its count can be short.", "Energies are from the valence-band top, and states are counted down to −12 eV, or −17 for Cs 5p and K 3p. A shell may have gaps between its marks, so its centre is a mean and needn't be a level. Weight in a distant band can pull a mark far out, and the centre too.", "The shares of the highest filled and the lowest empty state are means over any states that are degenerate with them. Those within 0.3 eV can differ, since a flatter band nearby can outweigh that state.", "The rest of the states lies in shells that aren't named, such as most elements' outer s, or in no orbital, as between the atoms. Most metals' empty p shells aren't projected on, so their neighbours' counts and shares take in part of that weight.", "The empty d shell of Cs isn't projected on, so the other atoms' shares take in part of that weight.", "These states are calculated without spin–orbit coupling, which would split Cs 5p.", "The remaining notes are on the crystal's structure and ground state.", "r²SCAN can choose the wrong magnetic order, or give one to a crystal that really has none."], "caution": "The crystal's structure or ground state is in some doubt; see the notes after the results.", "values": {"filled_shells": {"Cs 5p": {"electrons_per_atom": 5.9, "centre_eV": -8.12, "lower_mark_eV": -8.4, "upper_mark_eV": -7.2}, "K 3p": {"electrons_per_atom": 5.9, "centre_eV": -13.15, "lower_mark_eV": -13.2, "upper_mark_eV": -13.1}, "Ru 4d": {"electrons_per_atom": 5.4, "centre_eV": -5.66, "lower_mark_eV": -6.7, "upper_mark_eV": -1.3}, "O 2p": {"electrons_per_atom": 4.8, "centre_eV": -3.69, "lower_mark_eV": -6.2, "upper_mark_eV": -1.7}}, "shares_within_0.3_eV_of_the_valence_band_top_percent": {"O 2p": 58, "Ru 4d": 37, "the rest": 4}, "shares_within_0.3_eV_of_the_conduction_band_bottom_percent": {"Ru 4d": 48, "O 2p": 46, "the rest": 6}, "shares_of_the_highest_filled_state_percent": {"O 2p": 59, "Ru 4d": 37, "the rest": 3}, "shares_of_the_lowest_empty_state_percent": {"Ru 4d": 48, "O 2p": 45, "the rest": 7}}, "structure": {"cell": {"a": 6.419, "c": 8.386}, "sites": [["Cs", "1a", 0, 0, 0], ["Cs", "2d", "1/3", "2/3", 0.3405], ["K", "1b", 0, 0, 0.5], ["Ru", "2d", "1/3", "2/3", 0.7859], ["O", "2d", "1/3", "2/3", 0.9941], ["O", "6i", 0.1854, 0.8146, 0.7041]], "relaxed_in": "r²SCAN", "starting_structure": "a calculated one from the Alexandria database"}, "ground_state": {"method": "r²SCAN", "program": "our DFT code", "energy_above_hull_meV_per_atom": 1, "magnetic_order": "antiferromagnetic"}, "notes_on_the_results": {"notes": ["The highest energy at which Cs 5p holds most of the states is −7.85 eV, and the next band begins 1.30 eV above that. The highest energy at which K 3p holds most of the states is −13.05 eV, and the next band begins 4.50 eV above that.", "The remaining notes are on the crystal's structure and ground state.", "Without a U, the gap in r²SCAN of a compound with moments on an open d shell can be several times too narrow.", "The ground state leaves out spin–orbit coupling, which is strong on Ru, and can change or remove the moments, and with them the order and any gap."]}, "run_times": {"this_property": ["Our DFT code, r²SCAN single point with density of states (28 atoms, 5×5×5 k-mesh, 10×10×10 k-mesh for the density of states, spin-polarised): 3.0 min on 16 vCPUs (AMD EPYC)."]}}